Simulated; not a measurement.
{"conductor": "WSi2 (C11b)", "space_group": "I4/mmm (139)", "shape": "a free-standing wire along [001]", "atoms_in_the_bare_cut's_repeat": "W9Si18", "nominal_diameter_nm_at_r²SCAN's_lattice": 0.77, "series": ["The wires of WSi2 (C11b) along [001]", "Conductors' bare wires of about 0.8 nm in diameter"], "about": "The ballistic conductance counts the channels that are open along the current, with the atoms at rest. It's the most that this perfect periodic structure could pass, with ideal contacts, and isn't a resistivity: a real line conducts far less once it's longer than a mean free path, and roughness can scatter its surface's states most.", "method": "Plane-wave PAW DFT in VASP, in r²SCAN, PBEsol, RPBE and PBEsol+SOC, at 450 eV, with the datasets Si and W_sv, about 11 Å of vacuum and no dipole correction. The structure is r²SCAN's, and in PBEsol and RPBE it's scaled evenly to that method's own bulk volume, without being relaxed again. PBEsol+SOC adds spin–orbit coupling to PBEsol's converged potential, without further self-consistency. The self-consistent run, which gives the work function, has a Gaussian smearing of 0.06 eV, and k-points that span 60 Å or more. In its fixed potential we took the bands and their slopes at 33 k-points in r²SCAN, on a mesh that is 3 times as fine near the Fermi level. Our own script then continued each level linearly across its cell of that mesh, found the chemical potential at 300 K, and averaged the number of open channels over the electrons' energies. The bulk's values are calculated likewise, along the same direction. The nominal diameter and cross-section are those of a cylinder that holds the conductor's atoms at the bulk's mean volume for an atom. The excess energy is at 0 K, over as much of the bulk crystal as its atoms make. 1 fΩ m² is 10⁻¹⁵ Ω m², and one quantum is 77.5 µS.", "structure_found_by": "Of the round cuts of about this diameter through the crystal, we took the one that breaks the fewest bonds for its girth and keeps near the formula, by a count of bonds and not by DFT. It keeps r²SCAN's bulk lattice along its axis, in the shortest repeat. PBEsol relaxed all its atoms, both as cut and from a shaken start with no symmetry. The shaken one ended no lower, to within 8 meV, so r²SCAN then relaxed the other. Longer repeats and other packings weren't searched, so it needn't be the lowest form, and a real wire might reconstruct or break up. r²SCAN's relaxation has 0.1 eV of smearing, and k-points that span 40 Å or more. With those it also tried a start with parallel moments and one with mixed signs. No moment of 0.1 μB stayed that lowers the cell by 3 meV. r²SCAN's final run at that structure had no spin and a conductance along [001] of 1.39 per fΩ m². Another start ended 3 meV lower, with a largest moment of 0.03 μB and a conductance along [001] of 1.1 per fΩ m². On k-points that span 150 Å, a new start gained 14.6 meV at best. We then relaxed it once more, from that other start, with those k-points and the final run's smearing, and with each stage taking the last one's density. It then lay 16 meV below the first of those two states. The results are all at this last structure, where the other methods start from its moments, and take a start from larger ones only if it ends over 3 meV lower. Another magnetic order may be lower still.", "tests": "Our sums gave free electrons' exact conductance within 1% in one, two and three dimensions, but they can miscount at a node or a small gap, usually upwards, unless the mesh there is very fine. Several metals' bulk conductances are within about 1% of those that a second code, our DFT code, gave by another method, and CoSi's and CuAl2's within 3%. A finer mesh moved most tested bulks' by at most about 1%. In six wires, of Cu, Ru, Mo, NiAl, CoSi and NbAs, a cutoff of 600 eV, 5 Å more vacuum or denser k-points in the self-consistent run moved r²SCAN's conductance by at most 1.3%, its excess energy by 0.2% and its work function by 0.09 eV (2%). Two other settings matter more. ", "lab_check": "The conductance hasn't been checked against measurements. The work functions missed our check, on 24 clean faces of ten elements, in films of 1.5 nm or more, against Derry, Kern and Worth's recommended values (as arXiv:1902.07811 quotes them). On average r²SCAN's were 0.28 eV (5.9%) off, PBEsol's 0.20 eV (4.2%) and RPBE's 0.41 eV (8.7%), mostly too low, where our mark was 5%. Their changes between faces were 38 to 43% off, against a mark of 35%, though about 89% had the right sign.", "doubts": ["Some of these results are doubtful; see the notes after them."], "results": {"r²SCAN": {"ballistic_conductance_along": {"[001]": {"in_quanta_of_2e2_over_h": 6.56, "per_area_of_the_cross_section_per_fOhm_m2": 1.09, "the_bulk's_per_fOhm_m2": 0.135, "over_the_bulk's": 8.11, "quanta_with_the_chemical_potential_shifted_by_eV": {"-0.2": 7.08, "-0.1": 7.92, "+0.1": 4.72, "+0.2": 4.47}, "percent_in_the_up_spin": 42, "conductivity_over_the_bulk's_if_all_states_had_one_lifetime": 5.0}}, "density_of_states_at_the_chemical_potential_per_eV_and_atom_of_the_conductor": 0.707, "the_bulk's_density_of_states": 0.0638, "work_function_eV": 4.61, "excess_energy_eV_per_atom": 1.069, "excess_energy_per_nominal_surface_J_m2": 2.45, "moments_in_the_atoms'_spheres_muB": {"least": 0.0, "most": 0.11, "sum": 0.61}}, "PBEsol": {"lengths_scaled_by": 0.9988, "ballistic_conductance_along": {"[001]": {"in_quanta_of_2e2_over_h": 8.29, "per_area_of_the_cross_section_per_fOhm_m2": 1.39, "the_bulk's_per_fOhm_m2": 0.151, "over_the_bulk's": 9.2, "quanta_with_the_chemical_potential_shifted_by_eV": {"-0.2": 7.12, "-0.1": 8.18, "+0.1": 5.07, "+0.2": 4.26}, "conductivity_over_the_bulk's_if_all_states_had_one_lifetime": 5.66}}, "density_of_states_at_the_chemical_potential_per_eV_and_atom_of_the_conductor": 0.876, "the_bulk's_density_of_states": 0.073, "work_function_eV": 4.64, "excess_energy_eV_per_atom": 1.133, "excess_energy_per_nominal_surface_J_m2": 2.61, "moments_in_the_atoms'_spheres_muB": "none"}, "RPBE": {"lengths_scaled_by": 1.0097, "ballistic_conductance_along": {"[001]": {"in_quanta_of_2e2_over_h": 8.23, "per_area_of_the_cross_section_per_fOhm_m2": 1.35, "the_bulk's_per_fOhm_m2": 0.142, "over_the_bulk's": 9.46, "quanta_with_the_chemical_potential_shifted_by_eV": {"-0.2": 6.55, "-0.1": 8.01, "+0.1": 5.21, "+0.2": 4.28}, "conductivity_over_the_bulk's_if_all_states_had_one_lifetime": 6.05}}, "density_of_states_at_the_chemical_potential_per_eV_and_atom_of_the_conductor": 0.935, "the_bulk's_density_of_states": 0.0739, "work_function_eV": 4.48, "excess_energy_eV_per_atom": 0.94, "excess_energy_per_nominal_surface_J_m2": 2.11, "moments_in_the_atoms'_spheres_muB": "none"}, "PBEsol+SOC": {"lengths_scaled_by": 0.9988, "ballistic_conductance_along": {"[001]": {"in_quanta_of_2e2_over_h": 5.93, "per_area_of_the_cross_section_per_fOhm_m2": 0.991, "the_bulk's_per_fOhm_m2": 0.148, "over_the_bulk's": 6.71, "quanta_with_the_chemical_potential_shifted_by_eV": {"-0.2": 4.97, "-0.1": 7.19, "+0.1": 4.59, "+0.2": 4.06}, "conductivity_over_the_bulk's_if_all_states_had_one_lifetime": 3.61}}, "density_of_states_at_the_chemical_potential_per_eV_and_atom_of_the_conductor": 0.764, "the_bulk's_density_of_states": 0.073}}, "agreement_on_the_conductance_per_area": {"[001]": {"range_across_methods_as_percent_of_their_mean": 33, "it_is": "above the bulk's in every method"}}, "structure_in_r²SCAN": {"repeat_A": [[7.8023, 0.0, 0.0]], "currents'_directions": {"[001]": [1.0, 0.0, 0.0]}, "atoms_A": [["W", 0.0, 4.35, 7.534], ["Si", 2.587, 4.35, 7.534], ["Si", 5.215, 4.35, 7.534], ["W", 3.901, 5.881, 9.066], ["W", 3.901, 2.819, 9.066], ["W", 3.901, 5.881, 6.003], ["W", 3.901, 2.819, 6.003], ["Si", 6.531, 5.953, 9.138], ["Si", 6.531, 2.747, 9.138], ["Si", 6.531, 5.953, 5.931], ["Si", 6.531, 2.747, 5.931], ["Si", 1.272, 5.953, 9.138], ["Si", 1.272, 2.747, 9.138], ["Si", 1.272, 5.953, 5.931], ["Si", 1.272, 2.747, 5.931], ["W", 0.0, 4.35, 10.546], ["W", 0.0, 4.35, 4.523], ["Si", 2.61, 4.35, 10.705], ["Si", 2.61, 4.35, 4.364], ["Si", 5.193, 4.35, 10.705], ["Si", 5.193, 4.35, 4.364], ["W", 0.0, 7.362, 7.534], ["W", 0.0, 1.338, 7.534], ["Si", 2.61, 7.521, 7.534], ["Si", 2.61, 1.179, 7.534], ["Si", 5.193, 7.521, 7.534], ["Si", 5.193, 1.179, 7.534]], "their_moments_muB": [0.0, 0.0, 0.0, 0.0, 0.0, 0.0, 0.0, 0.0, 0.0, 0.0]}, "notes_on_the_results": {"doubts": ["It has moments in r²SCAN, unlike the bulk in these runs. r²SCAN tends to overestimate a metal's moments, so they may be too large or spurious.", "The methods differ by over half on the largest moment, which is part of their spread.", "In r²SCAN two starts ended in different states of the spins, and this is the lowest that we found."]}, "run_times": ["r²SCAN relaxation of a bulk crystal, in VASP, 2 runs (3 atoms): 59 to 133 s each on 16 vCPUs (AMD EPYC, Intel Xeon).", "r²SCAN bands of a bulk crystal, in VASP (3 atoms): 1,541 s on 32 vCPUs (Intel Xeon).", "PBEsol relaxation of a bulk crystal, in VASP, 2 runs (3 atoms): 16 to 63 s each on 16 vCPUs (AMD EPYC, Intel Xeon).", "PBEsol bands of a bulk crystal, in VASP (3 atoms): 377 s on 32 vCPUs (Intel Xeon).", "RPBE relaxation of a bulk crystal, in VASP, 2 runs (3 atoms): 25 to 100 s each on 16 vCPUs (AMD EPYC, Intel Xeon).", "RPBE bands of a bulk crystal, in VASP (3 atoms): 729 s on 32 vCPUs (AMD EPYC).", "PBEsol bands with spin–orbit coupling of a bulk crystal, in VASP (3 atoms): 2,118 s on 32 vCPUs (Intel Xeon).", "PBEsol relaxation of a wire, in VASP, 2 runs (27 atoms): 324 to 413 s each on 32 vCPUs (AMD EPYC, Intel Xeon).", "r²SCAN relaxation of a wire, in VASP (27 atoms): 245 s on 32 vCPUs (Intel Xeon).", "r²SCAN single point of a wire, in VASP, 7 runs (27 atoms): 197 to 3,762 s each on 32 vCPUs (AMD EPYC, Intel Xeon).", "r²SCAN bands of a wire, in VASP, 2 runs (27 atoms): 1,160 to 4,747 s each on 32 vCPUs (AMD EPYC, Intel Xeon).", "r²SCAN single point of a bulk crystal, in VASP (3 atoms): 63 s on 16 vCPUs (Intel Xeon).", "PBEsol bands of a wire, in VASP, 2 runs (27 atoms): 1,682 to 2,586 s each on 32 vCPUs (Intel Xeon).", "PBEsol single point of a bulk crystal, in VASP (3 atoms): 42 s on 16 vCPUs (AMD EPYC).", "RPBE bands of a wire, in VASP, 2 runs (27 atoms): 846 to 1,480 s each on 32 vCPUs (AMD EPYC, Intel Xeon).", "RPBE single point of a bulk crystal, in VASP (3 atoms): 42 s on 16 vCPUs (Intel Xeon).", "PBEsol bands with spin–orbit coupling of a wire, in VASP, 2 runs (27 atoms): 2,591 to 2,903 s each on 32 vCPUs (AMD EPYC).", "r²SCAN relaxation and then bands of a wire, in VASP (27 atoms): 9,343 s on 32 vCPUs (AMD EPYC).", "PBEsol single point of a wire, in VASP (27 atoms): 211 s on 32 vCPUs (AMD EPYC).", "RPBE single point of a wire, in VASP (27 atoms): 266 s on 32 vCPUs (AMD EPYC)."]}